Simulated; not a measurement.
{"subject": "A step of wet etching: the Si–N bond of Si(OH)₃–NHSiH₃, attacked in water by HCl, with 3 further water molecules", "context": "The cluster is a free molecule that stands for one site of silicon nitride, with no lattice to hold it. The etchant is met in hydrochloric acid and the SC-2 clean. Clusters and etchants are crossed systematically, so this needn't be a workable etch, and one step's rate isn't a film's etch rate.", "cluster_smiles": "O[Si:1](O)(O)[NH:2][SiH3]", "etchant_smiles": "[ClH:3]", "numbered_atoms": "1 is the centre, 2 leaves it, and 3 or an atom like it attacks. Protons on N, O, S and halogens are free to move, so the names are of the starting forms.", "total_charge": 0, "method": {"search": "A learned potential (OrbMol-v2), with a correction for the solvent that we fitted to DFT, searched at random for the complexes, intermediates and saddles, with protons passing directly or by way of the other molecules. It kept only paths on which the named etchant breaks the named bond, though a water may bind the centre too, and which leave the cluster's other bonds whole. So an attack by another of the molecules, on another bond or on a capping group may be faster. Most of that search ran on a quicker network that we taught to copy the potential, which then refined the lowest. All structures are closed shells, so no path by way of radicals, or of the solid's own electrons and holes, was searched.", "structures_and_vibrations": "B3LYP-D4 in PySCF, in a C-PCM continuum of water with SMD's radii (but at least 2 Å for metals), then converged the lowest candidates, followed each saddle downhill to both its ends by relaxations in short steps, and gave the vibrations, by differences of its forces. Its basis is def2-SVP on H to F, and def2-TZVP on heavier atoms without the main groups' f functions, with diffuse functions on N, chalcogens and halogens. Every structure, vibration and energy here is from DFT or beyond. ", "energies": "Final energies are single points by PySCF, in the def2-TZVPD basis with density fitting, in SMD's continuum of water at 25 °C, with SMD18's radii for Br and I and at least 2 Å for each metal. Elements past Kr have def2's scalar-relativistic core potentials, and there is no other relativity, no spin–orbit coupling and no counterpoise correction. The second continuum is C-PCM, with 1.2 times the van der Waals radii (1.32 Å for H, and at least 2.4 Å for metals) and no surface tensions. The values in a vacuum are on the same structures. There most ions with two or more negative charges don't bind their last electrons, which only the basis holds in. CCSD(T) is a composite estimate of its basis limit in a vacuum, with ωB97M-V's solvation energy added: Hartree–Fock in quadruple zeta, MP2's correlation extrapolated from triple and quadruple zeta (both by PySCF), and Psi4's DLPNO-CCSD(T) less its local MP2 in triple zeta, with its normal cut-offs, but for a tight one on pairs and looser ones on triples. The bases are jun-cc-pV(n+d)Z for H, B to F and Al to Cl, cc-pwCVnZ for the d block, and aug-cc-pwCVnZ less its highest diffuse shell for the heavier p block, with core potentials from Cu on. The d block's outer cores and the heavier p block's d shells are correlated, and other cores are frozen. On 14 small reactions of ours, the local approximation was 0.014 eV (0.6% of their mean size) from canonical CCSD(T) on average, and at most 0.04 eV (3%), and bound every complex a little too weakly.", "charges_and_bond_orders": "Charges, Wiberg's bond orders (both in intrinsic atomic orbitals) and frontier levels are ωB97M-V's in SMD. Atoms are numbered by their lines in that point's own structure, and angles are in degrees.", "free_energies": "A free energy adds to each method's energy the zero-point and thermal terms of a rigid rotor and harmonic oscillator, with Grimme's free-rotor entropy for soft modes, at 1 mol/L. Each state is the lowest arrangement that was found for it, with no symmetry number or entropy of conformers, so values are for one bond. Changes of conformer and of hydrogen bonds, the moves of protons away from an intermediate's centre or within the reactants' and products' complexes, and a metal's uptake of water are all taken to be fast.", "barriers_and_rates": "The barrier is the largest rise in free energy along the path, from the separate reactants, their complex, or any intermediate that is reached before that rise's top. B3LYP-D4, with estimated thermal terms, judges which minima off the path are so reached. But where such a minimum seemed deep enough to raise the barrier, and its way in lay within about 30 kJ/mol of that top, ωB97M-V at 25 °C settles it for all methods. Every method's barrier is along the path that is lowest by ωB97M-V, which needn't be its own lowest. Rates are Eyring's, with no tunnelling or recrossing. The continuum is that of pure water at 25 °C at every temperature, which is a rough stand-in for a hot or concentrated bath, and its own entropy is counted in the energy. Bringing molecules together costs a gas's entropy here, so a barrier from the separate reactants probably grows too fast with temperature, by roughly 15 kJ/mol in 100 K, and these rates give no reliable activation energy."}, "known_errors": "These calculations missed their check against measurements, in every method. On 31 measured rates of molecules in water, ωB97M-V's barriers are 13 kJ/mol (17%) off on average, which is over a hundredfold in rate. It orders 49 of 53 clearly different pairs of molecules' rates rightly, but its differences are about as far off as the measured ones are large. Against 19 etch rates of Si, Ge and their compounds, each taken as one site's barrier, it's 27 kJ/mol (30%) off, and orders only 16 of 21 clear pairs rightly, so it doesn't predict selectivities. Its 22 activation energies are 30 kJ/mol (51%) too low on average. No molecule tested an oxidation, fluoride's attack on Si, or any bond of Si or Ge but Si–O, and nothing tested HfO₂, ZrO₂, a low-k film or any III–V compound but AlN. For Si–N bonds, ωB97M-V's barriers are 38 kJ/mol (40%) too low on average against six etch rates of silicon nitride, and they wrongly make it faster than silica in dilute HF. In our own tests, three new searches in place of the one, with an earlier and less thorough way of following them up, moved 102 barriers by 4 kJ/mol (6%) on average, 13 of them by over 10, and by at most 26. Converging and vibrating the structures again in a triple-zeta basis on every atom moved 21 smaller cases' barriers by 1.2 kJ/mol (1.4%) on average, and by at most 4. The forces leave out the grid's response. Adding it, on a finer grid, moved 34 structures' free energies by 0.3 kJ/mol on average (0.4% of a typical barrier), and by at most 3.", "separate_reactants": {"about": "The zero of every level is the cluster alone at 1 mol/L, and the etchant together with its waters at 1 mol/L, each in the continuum. That leaves out the coming together of Cl⁻ and H₃O⁺ from a dilute bath, whose free energy is +22 kJ/mol by ωB97M-V at 1 mol/L, from three waters round each.", "cluster": {"centre": "Si2", "centre's_charge": 1.91, "centre's_neighbours": [{"atoms": "Si2–N5", "group": "NH(Si), which leaves", "length_ang": 1.702, "bond_order": 0.78, "charge": -1.22, "hydrogen_bonds_accepted": 0}, {"atoms": "Si2–O1", "group": "OH", "length_ang": 1.643, "bond_order": 0.74, "charge": -0.91, "hydrogen_bonds_accepted": 0, "angle_from_the_leaving_atom": 114}, {"atoms": "Si2–O3", "group": "OH", "length_ang": 1.643, "bond_order": 0.74, "charge": -0.91, "hydrogen_bonds_accepted": 0, "angle_from_the_leaving_atom": 103}, {"atoms": "Si2–O4", "group": "OH", "length_ang": 1.643, "bond_order": 0.74, "charge": -0.91, "hydrogen_bonds_accepted": 0, "angle_from_the_leaving_atom": 115}], "highest_filled_eV": -9.897, "lowest_empty_eV": 0.642}, "etchant_with_its_waters": {"molecules": "Cl⁻ + H₃O⁺ + 2 H₂O", "highest_filled_eV": -9.665}}, "mechanism": "associative: the centre takes a new group, and the bond breaks afterwards", "lowest_path_found": [{"point": "the reactants' complex", "molecules": "Si₂H₈NO₃⁺ + Cl⁻ + 3 H₂O", "free_energy_at_25_C_kJ_per_mol": {"ωB97M-V": -3.1, "PBE0-D3(BJ)": -6.6, "r²SCAN-D4": -3.3, "LC-ωPBE-D3(BJ)": -4.9, "CCSD(T)": -6.3, "ωB97M-V in C-PCM": -5.4}, "energy_without_thermal_terms_by_ωB97M-V_kJ_per_mol": -58.0, "centre": "Si2", "centre's_charge": 1.92, "centre's_neighbours": [{"atoms": "Si2–N5", "group": "NH₂(Si), which leaves", "length_ang": 1.845, "bond_order": 0.52, "charge": -0.97, "hydrogen_bonds_accepted": 0}, {"atoms": "Si2–O1", "group": "OH", "length_ang": 1.607, "bond_order": 0.82, "charge": -0.93, "hydrogen_bonds_accepted": 0, "angle_from_the_leaving_atom": 107}, {"atoms": "Si2–O3", "group": "OH", "length_ang": 1.609, "bond_order": 0.83, "charge": -0.93, "hydrogen_bonds_accepted": 0, "angle_from_the_leaving_atom": 106}, {"atoms": "Si2–O4", "group": "OH", "length_ang": 1.613, "bond_order": 0.8, "charge": -0.93, "hydrogen_bonds_accepted": 0, "angle_from_the_leaving_atom": 104}], "imaginary_modes_counted_as_real_per_cm": ["19i"]}, {"point": "saddle 1", "what": "Between the two ends of its descents, Si2–Cl7 forms.", "unstable_mode_per_cm": "73i", "that_mode_mostly_changes": ["Si2–Cl7"], "free_energy_at_25_C_kJ_per_mol": {"ωB97M-V": 28.6, "PBE0-D3(BJ)": 33.9, "r²SCAN-D4": 38.1, "LC-ωPBE-D3(BJ)": 32.0, "CCSD(T)": 28.3, "ωB97M-V in C-PCM": 24.4}, "energy_without_thermal_terms_by_ωB97M-V_kJ_per_mol": -32.0, "centre": "Si2", "centre's_charge": 1.85, "centre's_neighbours": [{"atoms": "Si2–N5", "group": "NH₂(Si), which leaves", "length_ang": 1.833, "bond_order": 0.55, "charge": -0.95, "hydrogen_bonds_accepted": 0}, {"atoms": "Si2–O1", "group": "OH", "length_ang": 1.638, "bond_order": 0.74, "charge": -0.88, "hydrogen_bonds_accepted": 1, "angle_from_the_leaving_atom": 98}, {"atoms": "Si2–O3", "group": "OH", "length_ang": 1.631, "bond_order": 0.77, "charge": -0.89, "hydrogen_bonds_accepted": 0, "angle_from_the_leaving_atom": 97}, {"atoms": "Si2–O4", "group": "OH", "length_ang": 1.636, "bond_order": 0.76, "charge": -0.88, "hydrogen_bonds_accepted": 1, "angle_from_the_leaving_atom": 98}, {"atoms": "Si2–Cl7", "group": "Cl", "length_ang": 2.82, "bond_order": 0.24, "charge": -0.76, "hydrogen_bonds_accepted": 0, "angle_from_the_leaving_atom": 179}]}, {"point": "intermediate 1", "what": "an adduct", "molecules": "Si₂H₈NO₃Cl + 3 H₂O", "free_energy_at_25_C_kJ_per_mol": {"ωB97M-V": 21.9, "PBE0-D3(BJ)": 26.9, "r²SCAN-D4": 30.4, "LC-ωPBE-D3(BJ)": 22.5, "CCSD(T)": 19.1, "ωB97M-V in C-PCM": 20.7}, "energy_without_thermal_terms_by_ωB97M-V_kJ_per_mol": -42.3, "centre": "Si2", "centre's_charge": 1.77, "centre's_neighbours": [{"atoms": "Si2–N5", "group": "NH₂(Si), which leaves", "length_ang": 1.902, "bond_order": 0.48, "charge": -0.94, "hydrogen_bonds_accepted": 0}, {"atoms": "Si2–O1", "group": "OH", "length_ang": 1.657, "bond_order": 0.72, "charge": -0.88, "hydrogen_bonds_accepted": 1, "angle_from_the_leaving_atom": 91}, {"atoms": "Si2–O3", "group": "OH", "length_ang": 1.651, "bond_order": 0.73, "charge": -0.9, "hydrogen_bonds_accepted": 0, "angle_from_the_leaving_atom": 90}, {"atoms": "Si2–O4", "group": "OH", "length_ang": 1.658, "bond_order": 0.71, "charge": -0.88, "hydrogen_bonds_accepted": 1, "angle_from_the_leaving_atom": 91}, {"atoms": "Si2–Cl7", "group": "Cl", "length_ang": 2.405, "bond_order": 0.5, "charge": -0.6, "hydrogen_bonds_accepted": 0, "angle_from_the_leaving_atom": 180}]}, {"point": "saddle 2", "what": "Between the two ends of its descents, Si2–N5 breaks.", "unstable_mode_per_cm": "145i", "that_mode_mostly_changes": ["Si2–N5"], "free_energy_at_25_C_kJ_per_mol": {"ωB97M-V": 40.9, "PBE0-D3(BJ)": 49.8, "r²SCAN-D4": 49.0, "LC-ωPBE-D3(BJ)": 45.0, "CCSD(T)": 39.9, "ωB97M-V in C-PCM": 42.6}, "energy_without_thermal_terms_by_ωB97M-V_kJ_per_mol": -17.0, "centre": "Si2", "centre's_charge": 1.75, "centre's_neighbours": [{"atoms": "Si2–N5", "group": "NH₂(Si), which leaves", "length_ang": 2.49, "bond_order": 0.18, "charge": -0.98, "hydrogen_bonds_accepted": 0}, {"atoms": "Si2–O1", "group": "OH", "length_ang": 1.626, "bond_order": 0.78, "charge": -0.93, "hydrogen_bonds_accepted": 0, "angle_from_the_leaving_atom": 86}, {"atoms": "Si2–O3", "group": "OH", "length_ang": 1.627, "bond_order": 0.78, "charge": -0.93, "hydrogen_bonds_accepted": 0, "angle_from_the_leaving_atom": 84}, {"atoms": "Si2–O4", "group": "OH", "length_ang": 1.652, "bond_order": 0.72, "charge": -0.9, "hydrogen_bonds_accepted": 0, "angle_from_the_leaving_atom": 77}, {"atoms": "Si2–Cl7", "group": "Cl", "length_ang": 2.172, "bond_order": 0.71, "charge": -0.47, "hydrogen_bonds_accepted": 0, "angle_from_the_leaving_atom": 175}]}, {"point": "the products' complex", "molecules": "SiH₃O₃Cl + SiH₅N + 3 H₂O", "free_energy_at_25_C_kJ_per_mol": {"ωB97M-V": 8.1, "PBE0-D3(BJ)": 6.2, "r²SCAN-D4": 8.3, "LC-ωPBE-D3(BJ)": 6.7, "CCSD(T)": 2.7, "ωB97M-V in C-PCM": 5.3}, "energy_without_thermal_terms_by_ωB97M-V_kJ_per_mol": -39.8, "centre": "Si2", "centre's_charge": 1.77, "centre's_neighbours": [{"atoms": "Si2–N5", "group": "NH₂(Si), which leaves", "length_ang": 3.747, "bond_order": 0, "charge": -0.99, "hydrogen_bonds_accepted": 1}, {"atoms": "Si2–O1", "group": "OH", "length_ang": 1.615, "bond_order": 0.8, "charge": -0.94, "hydrogen_bonds_accepted": 0}, {"atoms": "Si2–O3", "group": "OH", "length_ang": 1.622, "bond_order": 0.78, "charge": -0.94, "hydrogen_bonds_accepted": 0}, {"atoms": "Si2–O4", "group": "OH", "length_ang": 1.619, "bond_order": 0.79, "charge": -0.94, "hydrogen_bonds_accepted": 0}, {"atoms": "Si2–Cl7", "group": "Cl", "length_ang": 2.102, "bond_order": 0.78, "charge": -0.42, "hydrogen_bonds_accepted": 0}]}], "barrier": {"at_25_C_kJ_per_mol": {"ωB97M-V": 44.0, "LC-ωPBE-D3(BJ)": 49.9, "CCSD(T)": 46.2}, "range_over_the_methods_kJ_per_mol": 12.4, "that_range_as_percent_of_ωB97M-V's_barrier": 28, "by_ωB97M-V_it_runs": "from the reactants' complex to saddle 2", "its_parts_by_ωB97M-V_kJ_per_mol": {"energy_in_a_vacuum": 69.6, "the_continuum": -28.6, "zero_point_energy": 0.2, "thermal_enthalpy": -1.1, "minus_T_times_entropy": 3.9}, "the_same_rise_by_the_structures'_B3LYP-D4_kJ_per_mol": 64.2}, "rates": [{"celsius": 25, "barrier_by_ωB97M-V_kJ_per_mol": 44.0, "log10_of_the_rate_per_second_with_1_mol_per_L_of_etchant_with_its_parts_together": {"ωB97M-V": 5.1, "PBE0-D3(BJ)": 2.9, "r²SCAN-D4": 3.6, "LC-ωPBE-D3(BJ)": 4.1, "CCSD(T)": 4.7, "ωB97M-V in C-PCM": 4.4}}, {"celsius": 80, "barrier_by_ωB97M-V_kJ_per_mol": 49.6, "log10_of_the_rate_per_second_with_1_mol_per_L_of_etchant_with_its_parts_together": {"ωB97M-V": 5.5, "PBE0-D3(BJ)": 4.2, "r²SCAN-D4": 4.3, "LC-ωPBE-D3(BJ)": 4.9, "CCSD(T)": 5.7, "ωB97M-V in C-PCM": 5.3}}], "another_path": {"mechanism": "direct: no adduct of the new group was found to lie on the path", "points": ["the reactants' complex", {"point": "saddle 3", "what": "Between the two ends of its descents, Si2–Cl7 forms and Si2–N5 breaks.", "unstable_mode_per_cm": "157i", "that_mode_mostly_changes": ["Si2–N5"], "free_energy_at_25_C_kJ_per_mol": {"ωB97M-V": 42.8, "PBE0-D3(BJ)": 49.8, "r²SCAN-D4": 49.6, "LC-ωPBE-D3(BJ)": 47.8, "CCSD(T)": 44.1, "ωB97M-V in C-PCM": 40.5}, "energy_without_thermal_terms_by_ωB97M-V_kJ_per_mol": -11.6, "centre": "Si2", "centre's_charge": 1.77, "centre's_neighbours": [{"atoms": "Si2–N5", "group": "NH₂(Si), which leaves", "length_ang": 2.516, "bond_order": 0.16, "charge": -0.99, "hydrogen_bonds_accepted": 0}, {"atoms": "Si2–O1", "group": "OH", "length_ang": 1.641, "bond_order": 0.76, "charge": -0.9, "hydrogen_bonds_accepted": 0, "angle_from_the_leaving_atom": 78}, {"atoms": "Si2–O3", "group": "OH", "length_ang": 1.624, "bond_order": 0.77, "charge": -0.94, "hydrogen_bonds_accepted": 0, "angle_from_the_leaving_atom": 83}, {"atoms": "Si2–O4", "group": "OH", "length_ang": 1.623, "bond_order": 0.78, "charge": -0.92, "hydrogen_bonds_accepted": 0, "angle_from_the_leaving_atom": 80}, {"atoms": "Si2–Cl7", "group": "Cl", "length_ang": 2.202, "bond_order": 0.67, "charge": -0.48, "hydrogen_bonds_accepted": 0, "angle_from_the_leaving_atom": 176}]}, "the products' complex"], "barrier_at_25_C_kJ_per_mol": {"ωB97M-V": 45.9, "PBE0-D3(BJ)": 56.4, "r²SCAN-D4": 52.9, "LC-ωPBE-D3(BJ)": 52.7, "CCSD(T)": 50.4, "ωB97M-V in C-PCM": 45.9}}, "net_reaction": {"about": "That bond's reaction with the neutral reagent, between separate molecules in the continuum with no explicit water, each at 1 mol/L but for water, which is pure. Against eight measured equilibria, ωB97M-V's net reactions are 28 kJ/mol (109%) too favourable for the four in which HF replaces a borate's OH, and 6 (47%) off on average for the rest.", "smiles": "Cl + O[Si](O)(O)N[SiH3] >> N[SiH3] + O[Si](O)(O)Cl", "free_energy_at_25_C_kJ_per_mol": {"ωB97M-V": -27.7, "PBE0-D3(BJ)": -30.5, "r²SCAN-D4": -31.1, "LC-ωPBE-D3(BJ)": -25.6, "CCSD(T)": -26.1, "ωB97M-V in C-PCM": -26.3}, "energy_without_thermal_terms_by_ωB97M-V_kJ_per_mol": -24.5}, "starts_in_the_search": 10241, "series": ["Si–NHSiH₃, with NH₂ or OH on the centre, in which what changes is the number of OH groups on the centre", "Si–NHSiH₃, with OH or F on the centre, in which what changes is the number of F groups on the centre", "Si(OH)–NHSiH₃, with OH or NHSiH₃ on the centre, in which what changes is the number of NHSiH₃ groups on the centre", "Si(OH)₃ bound to N, in which what changes is the group that leaves", "Si(OH)₃ bound to SiH₃ through a bridge, in which what changes is the bridge", "Si(OH)₃–NHSiH₃ with each etchant"], "structures_ang": {"the separate cluster": ["O 0.000 -0.064 -2.437", "Si -0.489 0.270 -0.905", "O 0.130 1.678 -0.326", "O -2.114 0.338 -1.137", "N 0.019 -0.865 0.258", "Si 0.918 -0.615 1.723", "H 0.947 -0.204 -2.588", "H -0.049 2.507 -0.793", "H -2.675 0.465 -0.358", "H -0.240 -1.836 0.075", "H 2.266 -0.049 1.460", "H 1.068 -1.937 2.377", "H 0.219 0.311 2.650"], "the reactants' complex": ["O 0.601 -1.422 -2.041", "Si 0.351 -0.141 -1.104", "O 1.190 1.094 -1.701", "O -1.218 0.081 -0.796", "N 1.084 -0.512 0.548", "Si 0.234 -1.721 1.637", "Cl 0.866 2.023 2.418", "O -1.003 -3.528 -1.988", "O 1.346 3.375 -0.374", "O -1.944 1.873 1.004", "H -0.018 -2.208 -2.017", "H 1.234 1.980 -1.229", "H -1.530 0.782 -0.148", "H 1.138 0.383 1.107", "H -0.042 -2.907 0.805", "H 1.178 -2.010 2.733", "H -0.992 -1.054 2.101", "H 2.069 -0.794 0.419", "H -1.847 -3.363 -2.439", "H -1.251 -3.727 -1.070", "H 1.200 3.081 0.556", "H 0.605 3.970 -0.569", "H -1.119 2.003 1.529", "H -2.134 2.743 0.619"], "saddle 1": ["O 1.230 0.593 0.918", "Si -0.141 1.382 0.489", "O -1.054 2.022 1.678", "O -0.197 2.062 -0.998", "N -1.189 -0.084 0.151", "Si -1.775 -1.076 1.578", "Cl 1.486 3.622 1.025", "O 2.126 -1.992 0.317", "O 0.145 -1.909 -1.519", "O 0.288 0.306 -3.253", "H -0.692 -0.742 -0.510", "H -0.696 2.836 2.071", "H 0.312 2.889 -1.070", "H -2.012 0.224 -0.387", "H -2.138 -2.392 1.020", "H -0.649 -1.162 2.522", "H -2.940 -0.367 2.135", "H 1.954 1.191 1.174", "H 1.900 -1.075 0.585", "H 3.033 -1.941 -0.020", "H 0.922 -2.089 -0.930", "H -0.300 -2.759 -1.658", "H 0.266 -0.528 -2.740", "H 0.122 0.990 -2.577"], "intermediate 1": ["O -0.240 2.088 -1.018", "Si -0.042 1.529 0.529", "O -1.114 1.951 1.711", "O 1.272 0.586 0.896", "N -1.087 -0.011 0.137", "Si -1.657 -1.025 1.534", "Cl 1.269 3.480 1.041", "O 2.021 -2.045 0.395", "O 0.217 -1.946 -1.627", "O 0.221 0.349 -3.241", "H -0.589 -0.629 -0.538", "H -0.901 2.755 2.208", "H 2.054 1.077 1.189", "H -1.914 0.310 -0.386", "H -1.870 -2.386 0.998", "H -0.603 -1.021 2.564", "H -2.921 -0.441 2.017", "H 0.186 2.939 -1.205", "H 1.820 -1.108 0.616", "H 2.957 -2.051 0.143", "H 0.926 -2.130 -0.961", "H -0.299 -2.762 -1.708", "H 0.243 -0.507 -2.763", "H 0.050 0.999 -2.530"], "saddle 2": ["O -1.522 1.483 0.389", "Si -0.594 1.926 -0.870", "O -0.566 0.990 -2.200", "O 0.736 2.861 -0.576", "N 1.054 0.280 0.012", "Si 1.849 0.813 1.486", "Cl -1.883 3.499 -1.632", "O -0.232 -1.676 -2.253", "O -0.515 -2.875 0.252", "O -1.477 -0.787 1.807", "H -1.395 0.634 0.888", "H -0.418 0.008 -2.147", "H 0.622 3.808 -0.746", "H 0.585 -0.623 0.101", "H 2.352 -0.343 2.274", "H 2.991 1.676 1.115", "H 0.893 1.560 2.333", "H -0.369 -2.145 -1.398", "H -1.113 -3.641 0.253", "H -0.881 -2.060 -2.861", "H 1.701 0.199 -0.776", "H 0.340 -3.228 0.550", "H -1.124 -1.574 1.331", "H -1.033 -0.785 2.668"], "the products' complex": ["O 0.302 2.498 -0.132", "Si 0.453 0.943 -0.542", "O -1.013 0.284 -0.761", "O 1.443 0.889 -1.823", "N -1.557 3.122 1.750", "Si -1.591 1.952 3.054", "Cl 1.369 -0.122 1.022", "O -1.278 -2.349 -0.986", "O 2.340 -1.447 -2.705", "O 1.312 -3.339 -0.972", "H -0.386 2.741 0.570", "H -1.113 -0.707 -0.857", "H 1.788 0.009 -2.151", "H -2.424 3.182 1.208", "H -1.905 0.633 2.459", "H -0.246 1.938 3.673", "H -2.599 2.257 4.104", "H 3.308 -1.491 -2.682", "H -1.666 -2.592 -1.841", "H 1.406 -4.263 -1.254", "H -0.377 -2.750 -0.990", "H 2.034 -2.155 -2.090", "H 1.710 -3.305 -0.087", "H -1.310 4.073 2.034"], "saddle 3": ["O 1.803 1.782 1.745", "Si 1.027 0.647 0.849", "O 0.209 -0.443 1.733", "O 0.470 1.067 -0.617", "N -0.863 2.160 1.533", "Si -2.297 1.891 0.565", "Cl 2.784 -0.544 0.261", "O -1.135 -2.298 0.365", "O 0.703 -0.472 -2.784", "O 0.942 -2.844 -1.381", "H 2.765 1.680 1.815", "H -0.307 -1.143 1.243", "H 0.641 0.488 -1.412", "H -0.493 3.111 1.474", "H -2.461 0.441 0.318", "H -3.532 2.377 1.239", "H -2.139 2.625 -0.710", "H 1.507 -0.317 -3.302", "H -1.833 -1.838 -0.126", "H 1.114 -3.722 -1.757", "H -0.475 -2.569 -0.315", "H 0.805 -1.382 -2.420", "H 1.724 -2.632 -0.842", "H -0.960 1.934 2.526"]}, "run_times": ["search by a learned potential (OrbMol-v2) plus a model of solvation (24 atoms): 644 s on 32 vCPUs (AMD EPYC).", "convergence of saddles, with the descents to their ends, by B3LYP-D4 in C-PCM water, in PySCF, 3 runs (24 atoms): 415 to 642 s each on 8 vCPUs (AMD EPYC).", "relaxation of the lowest candidates by B3LYP-D4 in C-PCM water, in PySCF, 3 runs (24 atoms): 329 to 407 s each on 8 vCPUs (AMD EPYC).", "vibrations by B3LYP-D4 in C-PCM water, in PySCF, 6 runs (24 atoms): 539 to 750 s each on 16 vCPUs (AMD EPYC).", "search by a learned potential (OrbMol-v2) plus a model of solvation, 2 runs (11 to 13 atoms): 124 to 157 s each on 16 vCPUs (AMD EPYC).", "relaxation of the lowest candidates by B3LYP-D4 in C-PCM water, in PySCF, 5 runs (2 to 13 atoms): 16 to 324 s each on 4 vCPUs (AMD EPYC).", "vibrations by B3LYP-D4 in C-PCM water, in PySCF, 5 runs (2 to 13 atoms): 7 to 272 s each on 4 vCPUs (AMD EPYC).", "search by a learned potential (OrbMol-v2) plus a model of solvation, 3 runs (2 to 8 atoms): 9 to 157 s each on 4 vCPUs (AMD EPYC, Intel Xeon).", "def2-TZVPD single points in PySCF, in four functionals in SMD water, and in ωB97M-V also in C-PCM and a vacuum, 11 runs (2 to 24 atoms): 9 to 811 s each on 4 vCPUs (AMD EPYC)."]}